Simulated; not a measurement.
{"formula": "Rb2ZrSiO5", "space_group": "Pnma", "property": "relaxed structure and formation energy", "method": {"name": "r²SCAN", "program": "dft", "known_error": "On oxides and halides in our tests, it missed measured formation enthalpies by 0.07 eV per atom and volumes by 1% on average. Its competing phases and elements may have used any of our builds. Put on one zero, their energies agreed within 0.13 meV per atom in nine of ten, but about one magnetic run in fifty ended in another state."}, "notes": ["A learned potential took the relaxation's first steps, and DFT finished it. No distortion of lower symmetry was looked for, except any that an order of spins or orbitals brings, so the crystal may be unstable against one.", "The hull is built from a list of measured and predicted phases of these elements, in the same method. Most of those were relaxed by a learned potential and then loosely by DFT, which in a few left the potential's cell as it was.", "In our tests the cohesive energies of 22 transition metals missed by 0.4 eV per atom on average, and a compound carries its elements' errors in proportion.", "A label such as Rb1 counts that element's sites, in the structure's order.", "The formation energy is relative to bcc Rb, ω-Zr (lower in r²SCAN than its usual form), diamond Si and O₂ molecules.", "Our list of phases has no other structure of this formula, so none was compared.", "The gap in r²SCAN is typically 20 to 30% too narrow, by our tests."], "values": {"formation_energy_eV_per_atom": -2.94, "energy_above_hull_meV_per_atom": 0, "cohesive_energy_eV_per_atom": 5.84, "band_gap_eV": 4.24, "gap_is_direct": true, "least_direct_gap_eV": 4.24, "density_g_per_cm3": 4.71, "volume_Å3_per_atom": 14.49, "magnetic_order": "none", "dimensions_of_bonding": 3, "is_polar": false, "nearest_neighbours_Å": {"Si–O": 1.64, "Zr–O": 2.08, "Rb–O": 2.79}, "neighbours": {"Rb1": "10 O at 2.85 to 3.13 Å", "Rb2": "10 O at 2.79 to 3.35 Å and 1 Rb at 3.19 Å", "Zr": "6 O at 2.08 to 2.16 Å [ZrO₆ octahedron, angles 86 to 95°]", "Si": "4 O (2 at 1.64 and 2 at 1.65 Å) [SiO₄ tetrahedron]", "O1": "2 Zr at 2.08 Å (180° apart) and 4 Rb (2 at 2.82 and 2 at 2.85 Å)", "O2, O3 and O4": "1 Si at 1.64 to 1.65 Å, 1 Zr at 2.14 to 2.16 Å (Si–O–Zr 164 to 170°) and 4 Rb at 2.79 to 3.35 Å"}, "shortest_distances_of_other_pairs_Å": {"Rb–Si": 3.17, "Rb–Zr": 3.43, "Zr–Si": 3.75}, "lowest_mixture_of_other_formulas": [{"formula": "Rb2ZrSi2O7", "space_group": "P2_1/m", "share_of_atoms": 0.5, "formation_energy_eV_per_atom": -3.042, "structure_is_by_analogy": true}, {"formula": "Rb4Zr5O12", "space_group": "P-3m1", "share_of_atoms": 0.292, "formation_energy_eV_per_atom": -3.152, "structure_is_by_analogy": true}, {"formula": "Rb6Si2O7", "space_group": "P2_1/c", "share_of_atoms": 0.208, "formation_energy_eV_per_atom": -2.319, "structure_is_from": "the Materials Project"}], "energy_above_that_mixture_meV_per_atom": -17}, "structure": {"cell": {"a": 12.488, "b": 5.81, "c": 7.189}, "sites": [["Rb", "4c", 0.0816, 0.25, 0.3096], ["Rb", "4c", 0.3066, 0.25, 0.5203], ["Zr", "4c", 0.0664, 0.25, 0.8269], ["Si", "4c", 0.3459, 0.25, 0.0277], ["O", "4a", 0, 0, 0], ["O", "4c", 0.2198, 0.25, 0.9613], ["O", "4c", 0.4273, 0.25, 0.8473], ["O", "8d", 0.1298, 0.5192, 0.6511]], "relaxed_in": "r²SCAN", "before_relaxation": {"source": "a guess, made by putting other elements into another crystal's structure, and relaxing or resizing it with learned potentials", "space_group": "Pnma", "cell": {"a": 12.489, "b": 5.81, "c": 7.193}, "sites": [["Rb", "4c", 0.0825, 0.25, 0.3084], ["Rb", "4c", 0.3071, 0.25, 0.5213], ["Zr", "4c", 0.0664, 0.25, 0.8264], ["Si", "4c", 0.3459, 0.25, 0.0282], ["O", "4a", 0, 0, 0], ["O", "4c", 0.2201, 0.25, 0.9604], ["O", "4c", 0.4282, 0.25, 0.849], ["O", "8d", 0.1302, 0.5193, 0.6518]]}}, "notes_on_the_results": {"notes": ["Through its 6 O, Zr shares corners with 2 Zr (Zr–O–Zr 180°) and 4 Si. Through its 4 O, Si shares corners with 4 Zr. That count leaves out Rb.", "The relaxed crystal is itself among the listed phases, one built by analogy with a form of Na₂ZrSiO₅.", "No moments survive from a start with parallel spins.", "The band gap is direct, at Γ. The valence bands are as high at the zone-boundary point k = (0.5, 0, 0.5), to within 0.01 eV. Here k is in the reciprocal axes of the conventional cell."]}, "run_times": {"relaxation_and_ground_state": ["The learned potential PET-MAD, first guess at the structure, which DFT may not use (36 atoms): 12 s on 4 vCPUs (Intel Xeon).", "r²SCAN single point (36 atoms, 16 k-points, spin-polarised): 51 s on 4 vCPUs (Intel Xeon).", "r²SCAN single point (36 atoms, 80 k-points): 25 s on 16 vCPUs (Intel Xeon).", "r²SCAN relaxation (36 atoms, 16 k-points, 5 steps): 23 s on 16 vCPUs (Intel Xeon).", "r²SCAN single point with band energies, 2 runs (36 atoms, 16 k-points): 15 s (bands at 26 k-points) and 39 s (bands at 58 k-points) on 16 vCPUs (Intel Xeon).", "Together these used 31 vCPU-minutes."]}}